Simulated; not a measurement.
{"formula": "Ba2CrNbS6", "space_group": "C2/m", "property": "infrared spectrum", "method": {"name": "r²SCAN, from the harmonic vibrations at Γ and the Born charges, with those charges from Berry phases, and with the electronic permittivity in HSE06", "program": "dft", "known_error": "In our tests of r²SCAN on 200 measured infrared and Raman lines of 41 crystals, half of the frequencies were within 1.6% and nine in ten within 7%, soft ones worst, but no intensity was compared with a measurement; none of those tests was on a magnet."}, "notes": ["In our tests HSE06's electronic permittivity was 5% below the measured one in MnO, and 7 to 25% below PBEsol+U's in four oxides.", "By symmetry, the optical modes are 16Ag + 11Bg, seen in Raman spectra alone; and 12Au + 18Bu, seen in infrared spectra alone.", "Only a few kinds of bond are examined in naming a mode's motion, so it may also stretch others.", "The lines are at their harmonic, transverse frequencies. Stability away from Γ wasn't calculated. Intensities are areas, averaged over directions and for a mole of the formula as it's written. A relative one has the largest as 100, and is null where symmetry forbids the line. Brackets give the direction of the field that is absorbed. Only the main shares of the kinetic energy are given.", "The remaining notes are on the crystal's structure and ground state.", "r²SCAN can choose the wrong magnetic order, or give one to a crystal that really has none."], "caution": "Some of these results are doubtful; see the notes after them.", "values": {"infrared_active_lines": 30, "strongest_line_cm-1": 138, "its_intensity_km_per_mol": 1756, "total_intensity_km_per_mol": 10351, "highest_polar_longitudinal_frequency_cm-1": 405, "lines": [{"frequency_cm-1": 15, "symmetry": "Bg", "relative_intensity": null, "raman_active": true, "kinetic_energy": "S 62%, Ba 34%"}, {"frequency_cm-1": 20, "symmetry": "Bu (⊥ b)", "relative_intensity": 1, "raman_active": false, "kinetic_energy": "Ba 73%, S 18%"}, {"frequency_cm-1": 35, "symmetry": "Bg", "relative_intensity": null, "raman_active": true, "kinetic_energy": "S 81%, Ba 19%"}, {"frequency_cm-1": 45, "symmetry": "Ag", "relative_intensity": null, "raman_active": true, "kinetic_energy": "Ba 93%"}, {"frequency_cm-1": 50, "symmetry": "Au (∥ b)", "relative_intensity": 2, "raman_active": false, "kinetic_energy": "S 87%"}, {"frequency_cm-1": 54, "symmetry": "Au (∥ b)", "relative_intensity": 2, "raman_active": false, "kinetic_energy": "Ba 71%"}, {"frequency_cm-1": 58, "symmetry": "Ag", "relative_intensity": null, "raman_active": true, "kinetic_energy": "Ba 82%, S 17%"}, {"frequency_cm-1": 62, "symmetry": "Bu (⊥ b)", "relative_intensity": 1, "raman_active": false, "kinetic_energy": "Ba 86%"}, {"frequency_cm-1": 68, "symmetry": "Bg", "relative_intensity": null, "raman_active": true, "kinetic_energy": "Ba 97%"}, {"frequency_cm-1": 69, "symmetry": "Au (∥ b)", "relative_intensity": 4, "raman_active": false, "kinetic_energy": "Nb 41%, Ba 25%, Cr 19%"}, {"frequency_cm-1": 70, "symmetry": "Bu (⊥ b)", "relative_intensity": 2, "raman_active": false, "kinetic_energy": "Ba 45%, Nb 23%, S 23%"}, {"frequency_cm-1": 74, "symmetry": "Ag", "relative_intensity": null, "raman_active": true, "kinetic_energy": "Ba 96%"}, {"frequency_cm-1": 79, "symmetry": "Bu (⊥ b)", "relative_intensity": 3, "raman_active": false, "kinetic_energy": "Nb 38%, Ba 30%, Cr 20%"}, {"frequency_cm-1": 81, "symmetry": "Ag", "relative_intensity": null, "raman_active": true, "kinetic_energy": "Ba 97%"}, {"frequency_cm-1": 83, "symmetry": "Au (∥ b)", "relative_intensity": 5, "raman_active": false, "kinetic_energy": "Nb 39%, Ba 34%, S 27%"}, {"frequency_cm-1": 91, "symmetry": "Bg", "relative_intensity": null, "raman_active": true, "kinetic_energy": "S 55%, Ba 44%"}, {"frequency_cm-1": 95, "symmetry": "Bu (⊥ b)", "relative_intensity": 7, "raman_active": false, "kinetic_energy": "Nb 43%, Ba 37%, S 15%"}, {"frequency_cm-1": 105, "symmetry": "Bg", "relative_intensity": null, "raman_active": true, "kinetic_energy": "S 98%"}, {"frequency_cm-1": 111, "symmetry": "Ag", "relative_intensity": null, "raman_active": true, "kinetic_energy": "S 68%, Ba 17%, Cr 16%"}, {"frequency_cm-1": 112, "symmetry": "Au (∥ b)", "relative_intensity": 2, "raman_active": false, "kinetic_energy": "S 81%"}, {"frequency_cm-1": 116, "symmetry": "Bg", "relative_intensity": null, "raman_active": true, "kinetic_energy": "S 68%, Cr 29%"}, {"frequency_cm-1": 118, "symmetry": "Au (∥ b)", "relative_intensity": 0, "raman_active": false, "kinetic_energy": "S 96%"}, {"frequency_cm-1": 127, "symmetry": "Bu (⊥ b)", "relative_intensity": 7, "raman_active": false, "kinetic_energy": "S 68%, Ba 19%"}, {"frequency_cm-1": 133, "symmetry": "Ag", "relative_intensity": null, "raman_active": true, "kinetic_energy": "S 73%, Cr 17%"}, {"frequency_cm-1": 138, "symmetry": "Au (∥ b)", "relative_intensity": 65, "raman_active": false, "kinetic_energy": "S 51%, Nb 46%"}, {"frequency_cm-1": 138, "symmetry": "Bu (⊥ b)", "relative_intensity": 100, "raman_active": false, "kinetic_energy": "S 46%, Nb 42%"}, {"frequency_cm-1": 146, "symmetry": "Bu (⊥ b)", "relative_intensity": 85, "raman_active": false, "kinetic_energy": "Nb 51%, S 44%"}, {"frequency_cm-1": 150, "symmetry": "Bu (⊥ b)", "relative_intensity": 64, "raman_active": false, "kinetic_energy": "Nb 61%, S 35%"}, {"frequency_cm-1": 156, "symmetry": "Au (∥ b)", "relative_intensity": 13, "raman_active": false, "kinetic_energy": "S 83%"}, {"frequency_cm-1": 174, "symmetry": "Bu (⊥ b)", "relative_intensity": 7, "raman_active": false, "kinetic_energy": "S 89%"}, {"frequency_cm-1": 191, "symmetry": "Au (∥ b)", "relative_intensity": 1, "raman_active": false, "kinetic_energy": "S 71%, Cr 19%"}, {"frequency_cm-1": 191, "symmetry": "Ag", "relative_intensity": null, "raman_active": true, "kinetic_energy": "Cr 61%, S 39%"}, {"frequency_cm-1": 193, "symmetry": "Bg", "relative_intensity": null, "raman_active": true, "kinetic_energy": "S 89%"}, {"frequency_cm-1": 205, "symmetry": "Bu (⊥ b)", "relative_intensity": 1, "raman_active": false, "kinetic_energy": "S 77%"}, {"frequency_cm-1": 210, "symmetry": "Ag", "relative_intensity": null, "raman_active": true, "kinetic_energy": "S 93%"}, {"frequency_cm-1": 212, "symmetry": "Bg", "relative_intensity": null, "raman_active": true, "kinetic_energy": "S 83%, Cr 17%"}, {"frequency_cm-1": 215, "symmetry": "Ag", "relative_intensity": null, "raman_active": true, "kinetic_energy": "S 78%, Cr 21%"}, {"frequency_cm-1": 226, "symmetry": "Ag", "relative_intensity": null, "raman_active": true, "kinetic_energy": "S 93%"}, {"frequency_cm-1": 237, "symmetry": "Bu (⊥ b)", "relative_intensity": 5, "raman_active": false, "kinetic_energy": "S 57%, Cr 26%, Nb 17%"}, {"frequency_cm-1": 242, "symmetry": "Bg", "relative_intensity": null, "raman_active": true, "kinetic_energy": "S 80%, Cr 20%"}, {"frequency_cm-1": 243, "symmetry": "Ag", "relative_intensity": null, "raman_active": true, "kinetic_energy": "S 81%, Cr 18%"}, {"frequency_cm-1": 248, "symmetry": "Au (∥ b)", "relative_intensity": 4, "raman_active": false, "kinetic_energy": "S 86%"}, {"frequency_cm-1": 252, "symmetry": "Bu (⊥ b)", "relative_intensity": 5, "raman_active": false, "kinetic_energy": "S 85%"}, {"frequency_cm-1": 267, "symmetry": "Bu (⊥ b)", "relative_intensity": 22, "raman_active": false, "kinetic_energy": "Cr 46%, S 45%", "motion": "stretches Cr–S"}, {"frequency_cm-1": 290, "symmetry": "Au (∥ b)", "relative_intensity": 39, "raman_active": false, "kinetic_energy": "S 98%", "motion": "stretches Nb–S and Cr–S"}, {"frequency_cm-1": 299, "symmetry": "Bg", "relative_intensity": null, "raman_active": true, "kinetic_energy": "S 97%", "motion": "stretches Cr–S and Nb–S"}, {"frequency_cm-1": 303, "symmetry": "Ag", "relative_intensity": null, "raman_active": true, "kinetic_energy": "S 72%, Cr 27%", "motion": "stretches Cr–S"}, {"frequency_cm-1": 304, "symmetry": "Bu (⊥ b)", "relative_intensity": 2, "raman_active": false, "kinetic_energy": "S 86%", "motion": "stretches Nb–S"}, {"frequency_cm-1": 310, "symmetry": "Bu (⊥ b)", "relative_intensity": 72, "raman_active": false, "kinetic_energy": "S 71%, Cr 23%", "motion": "stretches Cr–S"}, {"frequency_cm-1": 311, "symmetry": "Ag", "relative_intensity": null, "raman_active": true, "kinetic_energy": "S 98%", "motion": "stretches Nb–S"}, {"frequency_cm-1": 313, "symmetry": "Au (∥ b)", "relative_intensity": 35, "raman_active": false, "kinetic_energy": "S 60%, Cr 30%", "motion": "stretches Cr–S and Nb–S"}, {"frequency_cm-1": 315, "symmetry": "Bg", "relative_intensity": null, "raman_active": true, "kinetic_energy": "S 84%, Cr 16%", "motion": "stretches Cr–S and Nb–S"}, {"frequency_cm-1": 316, "symmetry": "Ag", "relative_intensity": null, "raman_active": true, "kinetic_energy": "S 81%, Cr 19%", "motion": "stretches Cr–S"}, {"frequency_cm-1": 350, "symmetry": "Bu (⊥ b)", "relative_intensity": 27, "raman_active": false, "kinetic_energy": "S 90%", "motion": "stretches Nb–S and Cr–S"}, {"frequency_cm-1": 380, "symmetry": "Ag", "relative_intensity": null, "raman_active": true, "kinetic_energy": "S 100%", "motion": "stretches Nb–S"}, {"frequency_cm-1": 388, "symmetry": "Bu (⊥ b)", "relative_intensity": 4, "raman_active": false, "kinetic_energy": "S 73%, Nb 22%", "motion": "stretches Nb–S"}, {"frequency_cm-1": 424, "symmetry": "Ag", "relative_intensity": null, "raman_active": true, "kinetic_energy": "S 96%", "motion": "stretches Cr–S and Nb–S"}]}, "structure": {"cell": {"a": 11.84, "b": 6.819, "c": 12.382, "beta": 112.58}, "sites": [["Ba", "4i", 0.1276, 0, 0.3667], ["Ba", "4i", 0.2868, 0, 0.8772], ["Cr", "4i", 0.4266, 0, 0.2432], ["Nb", "2a", 0, 0, 0], ["Nb", "2d", 0, 0.5, 0.5], ["S", "4i", 0.222, 0, 0.1001], ["S", "4i", 0.3671, 0, 0.6106], ["S", "8j", 0.0147, 0.2516, 0.8652], ["S", "8j", 0.1226, 0.257, 0.6425]], "relaxed_in": "r²SCAN", "starting_structure": "a calculated one from the Alexandria database"}, "ground_state": {"method": "r²SCAN", "program": "dft", "energy_above_hull_meV_per_atom": 24, "magnetic_order": "antiferromagnetic"}, "notes_on_the_results": {"notes": ["Those differ slightly, which adds to the error of any difference between the runs, and can by itself fail a check.", "The second strongest line, at 146 cm⁻¹, is 85% as strong as the strongest, so a small error could make them change places.", "The Born charges, as means over directions and each element's atoms, are 2.99 for Ba, 2.71 for Cr, 9.34 for Nb and −3.00 for S. A line's dipole needn't follow from the mean Born charges, since their principal values run from 2.32 to 3.38 for Cr, from 5.11 to 12.99 for Nb and from −6.51 to −1.50 for S.", "The lowest vibration at Γ, at 15 cm⁻¹, is too near zero to tell whether the crystal would distort.", "The remaining notes are on the crystal's structure and ground state.", "The crystal's relaxation began in space group R-3m with 20 atoms in the primitive cell, and didn't keep that symmetry.", "Without a U, the gap in r²SCAN of a compound with moments on an open d shell can be several times too narrow."]}, "run_times": {"this_property": ["r²SCAN finite-difference Γ-point phonons with their ground state (40 atoms, 24 k-points, spin-polarised): 62 min on 16 vCPUs (Intel Xeon).", "r²SCAN single point with Berry-phase polarisation, 37 runs (40 atoms, 144 k-points, spin-polarised): 71 s to 12 min each on 16 vCPUs, summing to 2.7 h.", "HSE06 single point (40 atoms, 12 k-points, spin-polarised): 95 s on 16 vCPUs (AMD EPYC).", "HSE06 DFPT permittivity and Born charges with their ground state (40 atoms, 12 k-points, further k-points of its own for the field's response, spin-polarised): 2.8 h on 32 vCPUs (Intel Xeon).", "r²SCAN finite-difference Γ-point phonons with their ground state (40 atoms, 120 k-points, spin-polarised): 4.1 h on 16 vCPUs (AMD EPYC).", "Together these used 215 vCPU-hours."]}}